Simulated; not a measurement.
{"formula": "Li3In(BO3)2", "space_group": "P2_1/c", "property": "refractive index and optical absorption", "method": {"name": "r²SCAN by independent particles, moved to HSE06's gap, without excitons, local fields, phonons or spin–orbit coupling", "program": "dft", "known_error": "In our tests on 54 crystals with direct gaps over 1.2 eV, it missed the refractive index measured below the gap by 3% on average, while Abbe numbers were about a quarter too high, and absorption near the edge was often only half the measured."}, "notes": ["The remaining notes are on the crystal's structure and ground state.", "The gap in r²SCAN is typically 20 to 30% too narrow, by our tests."], "values": {"refractive_index_at_long_wavelengths": 1.67, "electronic_permittivity": 2.79, "refractive_index_at_589_nm": 1.69, "refractive_index_at_589_nm_by_polarisation": {"at 47° from c": 1.65, "along b": 1.7, "at 21° from a": 1.71}, "birefringence_at_long_wavelengths": 0.057, "birefringence_at_589_nm": 0.06, "abbe_number": 58, "onset_of_direct_absorption_at_1_per_μm_eV": 6.17, "onset_above_band_gap_eV": 0.72, "onset_of_direct_absorption_at_10_per_μm_eV": 6.77, "direct_absorption_at_589_nm_per_μm": 0, "efficiency_of_an_ideal_solar_cell_0.5_μm_thick_by_direct_absorption_percent": 0.0}, "structure": {"cell": {"a": 5.179, "b": 8.94, "c": 11.277, "beta": 116.64}, "sites": [["Li", "4e", 0.0171, 0.0234, 0.1765], ["Li", "4e", 0.0492, 0.6591, 0.8802], ["Li", "4e", 0.4152, 0.0119, 0.5911], ["In", "4e", 0.4678, 0.6679, 0.6224], ["B", "4e", 0.0456, 0.1731, 0.3805], ["B", "4e", 0.4628, 0.1711, 0.1306], ["O", "4e", 0.1028, 0.185, 0.8468], ["O", "4e", 0.1812, 0.656, 0.0872], ["O", "4e", 0.2061, 0.0514, 0.3815], ["O", "4e", 0.3169, 0.6671, 0.4078], ["O", "4e", 0.3276, 0.0424, 0.1377], ["O", "4e", 0.3745, 0.196, 0.6638]], "relaxed_in": "r²SCAN", "starting_structure": "a measured one from the Crystallography Open Database"}, "ground_state": {"method": "r²SCAN", "program": "dft", "energy_above_hull_meV_per_atom": 5, "magnetic_order": "none"}, "notes_on_the_results": {"notes": ["Every transition is moved up by 1.18 eV, which makes the least direct gap 5.46 eV, as in HSE06. That is also its band gap.", "The transition across r²SCAN's least direct gap, at Γ, is forbidden or nearly so: its Kane energy 2|p|²/m is under 0.01 eV. The first transition at that point whose mean Kane energy is 1 eV or more lies 0.94 eV higher.", "Direct absorption that is under 1 per μm, but can still matter in a thick piece, begins at the least direct gap of 5.46 eV.", "Some polarisation reaches 1 per μm at 6.10 eV, and at 6.45 eV all of them do, a spread of 0.35 eV. The first polarisation lies at 27° from c and the last at 42° from c, 69° apart.", "Up to 12 eV, the mean ε₂, smoothed, has peaks of 1.6 at 8.3 eV and 3.5 at 10.9 eV.", "The onsets share the error of HSE06's gap. In our tests on crystals other than halides to which it gave 4 to 6 eV, HSE06 missed 14 measured band gaps by 0.4 eV on average, nearly always too narrow, and 28 edges of absorption by as much, either way."]}, "run_times": {"this_property": ["HSE06 single point with band energies (48 atoms, 18 k-points, bands at 6 k-points): 69 s on 16 vCPUs (AMD EPYC).", "r²SCAN single point with independent-particle optics, 2 runs (48 atoms, 54 k-points): 20 s (1 k-point for the optics, 72 empty bands) and 11 min (115 empty bands) on 16 vCPUs (AMD EPYC).", "Together these used 3.3 vCPU-hours."]}}